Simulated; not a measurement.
{"formula": "SrCa2S3", "space_group": "Immm", "property": "effective masses", "method": {"name": "r²SCAN without spin–orbit coupling or phonons, as the bare bands' conductivity masses, averaged over each edge's carriers at 300 K", "program": "The DFT code and BoltzTraP2 26.3.1", "known_error": "In our tests against HSE06 with spin–orbit coupling, r²SCAN's mean masses were 8% off for the electrons of 12 semiconductors and 13% off for the holes of nine, which were mostly too light."}, "notes": ["A carrier's mass is the harmonic mean over directions.", "The distance to the next band is the least at one k-point, among the states within 0.1 eV of the edge.", "Coordinates of k are in the reciprocal axes of the conventional cell.", "The remaining notes are on the crystal's structure and ground state.", "The gap in r²SCAN is typically 20 to 30% too narrow, by our tests."], "caution": "Some of these results are doubtful; see the notes after them.", "values": {"electron_mass_mₑ": 0.43, "electron_masses_by_direction_mₑ": {"along a": 0.43, "along b": 0.43, "along c": 0.44}, "electron_density_of_states_mass_mₑ": 1.1, "effective_density_of_conduction_states_at_300_K_per_cm3": 2.8e+19, "conduction_bottom_at": "zone-boundary point k = (0.5, 0, 0.5)", "distance_to_the_next_conduction_band_eV": 0.66, "hole_mass_mₑ": 0.91, "hole_masses_by_direction_mₑ": {"along b": 0.79, "along a": 0.97, "along c": 0.98}, "hole_density_of_states_mass_mₑ": 1.5, "effective_density_of_valence_states_at_300_K_per_cm3": 4.8e+19, "valence_top_at": "Γ", "distance_to_the_next_valence_band_eV": 0.0}, "structure": {"cell": {"a": 4.104, "b": 5.835, "c": 12.338}, "sites": [["Sr", "2a", 0, 0, 0], ["Ca", "4i", 0, 0, 0.3333], ["S", "2d", 0.5, 0, 0.5], ["S", "4j", 0.5, 0, 0.1744]], "relaxed_in": "r²SCAN", "starting_structure": "a calculated one from the Alexandria database"}, "ground_state": {"method": "r²SCAN", "program": "dft", "energy_above_hull_meV_per_atom": 18, "magnetic_order": "none"}, "notes_on_the_results": {"notes": ["HSE06 puts the conduction bottom at zone-boundary point k = (0, 0, 1), so the electrons' masses may differ from these.", "The remaining notes are on the crystal's structure and ground state.", "Another structure of this formula, one from OQMD in space group P-3m1, lies 6 meV per atom below the crystal."]}, "run_times": {"this_property": ["r²SCAN single point with band energies, 4 runs (6 atoms, 64 k-points): from 11 s (bands at 152 k-points) to 17 s (bands at 249 k-points) on 4 vCPUs (AMD EPYC), summing to 55 s.", "r²SCAN single point with band energies, 2 runs (6 atoms, 64 k-points, bands at 320 k-points): 7 to 9 s each on 16 vCPUs (AMD EPYC).", "BoltzTraP2, band interpolation and Boltzmann transport (6 atoms, 5 bands, 656 irreducible k-points): 31 s on 4 vCPUs (AMD EPYC).", "Together these used 10 vCPU-minutes."]}}